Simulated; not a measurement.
{"formula": "CoPtSi", "space_group": "F-43m", "property": "magnetic moments under pressure", "method": {"name": "r²SCAN, from cells of slightly less and more volume with the shape and atoms relaxed, at 0 K", "program": "dft", "known_error": "In our tests of r²SCAN on three strongly magnetic metals, the net moment's fall with pressure was within 12% of the measured one in two of them, but three times too small in YFe₂, and in 29 crystals whose d ln m/d ln V was 1 or more, another meta-GGA found no magnetic order in half, and typically differed by a factor of two in the rest."}, "notes": ["The values leave out spin–orbit coupling.", "The remaining notes are on the crystal's structure and ground state.", "r²SCAN puts the magnetic metals Cr, Fe and Co too low in energy beside many of their compounds, so one that has been made can seem unstable, most of all where that element is among its competing phases."], "caution": "The crystal's structure or ground state is in some doubt; see the notes after the results.", "structure": {"cell": {"a": 5.493}, "sites": [["Co", "4a", 0, 0, 0], ["Pt", "4b", 0.5, 0.5, 0.5], ["Si", "4c", 0.25, 0.25, 0.25]], "relaxed_in": "r²SCAN", "starting_structure": "a calculated one from the Open Quantum Materials Database"}, "values": {"log_moment_slope_with_log_volume": 6.31, "hydrostatic_bulk_modulus_GPa": 169}, "ground_state": {"method": "r²SCAN", "program": "dft", "energy_above_hull_meV_per_atom": 52, "magnetic_order": "antiferromagnetic"}, "notes_on_the_results": {"notes": ["With 2% less and more volume (steps of 0.02 in ln V), and the shape and atoms relaxed, in the same magnetic order, the pressure changes by +3.49 and −3.27 GPa, which is a bulk modulus of 169 GPa.", "The integral of the spin density's size, which is 0.40 μB per atom, changes by −14.30% when squeezed and by +10.93% when stretched, so d ln m/d ln V is 6.31.", "The remaining notes are on the crystal's structure and ground state.", "Only some starts reach its moments, and DFT often gives such a metal moments that the real one lacks, so this one's may not be real."]}, "run_times": {"this_property": ["r²SCAN relaxation in a fixed cell, 5 runs (6 atoms, 1,323 k-points, spin-polarised): from 8 s (1 step) to 34 s (2 steps) on 16 vCPUs, summing to 1.7 min."]}}